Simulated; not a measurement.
{"formula": "CaLa2Se3", "space_group": "P-3m1", "property": "surface energy and work function", "of": {"face": "(1 0 -1 2)", "termination": "CaLa2Se3, with CaLa2Se3 at 3.01 Å beneath it as cut"}, "method": {"name": "r²SCAN+rVV10 on a slab", "program": "dft", "known_error": "In our r²SCAN tests, work functions were 0.2 eV too low on average and up to 0.7 (37 faces of 16 crystals), and five elements' mean surface energies within 21% of measurement; compounds' are untested."}, "notes": ["The surface stress is rough: in our test on one face of a metal, it went from 0.8 to 1.9 N/m with the mesh and the thickness.", "The cut breaks 7.3 La–Se (2.99 to 3.10 Å) and 3.7 Ca–Se (2.96 Å) bonds per nm², for the two new faces together.", "The slab is bare and stoichiometric. A learned potential (PET-OMat) chose its cut and starting positions, from which r²SCAN+rVV10 relaxed it. A reconstruction may have been missed, and no other thickness was tried."], "structure": {"cell": {"a": 4.256, "c": 10.479}, "sites": [["Ca", "1a", 0, 0, 0], ["La", "2d", "1/3", "2/3", 0.3378], ["Se", "1b", 0, 0, 0.5], ["Se", "2d", "1/3", "2/3", 0.8422]], "relaxed_in": "r²SCAN+rVV10", "starting_structure": "a calculated one from the Open Quantum Materials Database", "slab": {"atoms": 30, "thickness_A": 15.1, "surface_cell": {"a": 4.26, "b": 12.81, "gamma": 90.0}}}, "values": {"surface_energy_J_per_m2": 0.68, "work_function_eV": 2.3, "tensile_surface_stress_averaged_over_directions_N_per_m": 1.1, "outer_atoms_move_out_from_slab_middle_A": {"Se": {"least": 0.04, "greatest": 0.25}, "La": -0.15, "Ca": -0.14}}, "ground_state": {"method": "r²SCAN+rVV10", "program": "dft", "energy_above_hull_meV_per_atom": 22, "magnetic_order": "none"}, "run_times": {"this_property": ["The learned potential PET-OMat, first guess at the structure, which DFT may not use (6 atoms): 8 s on 4 vCPUs (AMD EPYC).", "The learned potential PET-OMat, screening and relaxations of candidate slabs, 3 runs (at most 112 atoms): from 18 s (1 face) to 2.8 min (14 faces) on 16 vCPUs, summing to 3.5 min.", "r²SCAN+rVV10 relaxation in a fixed cell, 4 runs (cell with vacuum): from 18 s (12 atoms, 45 k-points, 4 steps) to 2.1 min (48 atoms, 20 k-points, 6 steps) on 16 vCPUs (AMD EPYC), summing to 4.1 min.", "r²SCAN+rVV10 single point, 8 runs: from 22 s (12 atoms, 728 k-points) to 1.9 min (48 atoms, 42 k-points, cell with vacuum) on 16 vCPUs, summing to 6.0 min.", "Together these used 3.6 vCPU-hours.", "These runs were for 4 cuts of its faces together."]}}